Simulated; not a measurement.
{"formula": "Zn2In2O5", "space_group": "P6_3/mmc", "property": "spin–orbit splittings at the band edges", "method": {"name": "r²SCAN with spin–orbit coupling", "program": "dft", "known_error": "In our tests on 11 semiconductors with no atom heavier than tellurium, r²SCAN's split-off energies were typically 5% under the measured ones (in Carrier and Wei, arXiv:cond-mat/0403409), while its gaps are usually too narrow, and its spin splittings have had only one test against measurement (Sakano et al., arXiv:1205.3005)."}, "notes": ["The bands, and so the gap, were made self-consistent with spin–orbit coupling, with no atom moved.", "The crystal has an inversion, which with time reversal keeps every level twofold, so no band's spins are split.", "The remaining notes are on the crystal's structure and ground state.", "The gap of an oxide of Zn, Cd, In or tetravalent Sn in r²SCAN is often half the real one."], "values": {"r²SCAN_gap_without_the_coupling_eV": 1.29, "r²SCAN_gap_with_the_coupling_eV": 1.27, "valence_top_at": "Γ", "conduction_bottom_at": "Γ", "valence_spin_splitting_meV": 0, "valence_spin_splitting_coefficient_α_eV_Å": 0, "conduction_spin_splitting_meV": 0, "conduction_spin_splitting_coefficient_α_eV_Å": 0}, "measured": ["Measured on Zn2In2O5 (phase not stated): band gap 2.9 eV (3.6e+20 carriers per cm³)."], "structure": {"cell": {"a": 3.43, "c": 22.791}, "sites": [["Zn", "4f", "1/3", "2/3", 0.6307], ["In", "2a", 0, 0, 0], ["In", "2c", "1/3", "2/3", 0.25], ["O", "2d", "1/3", "2/3", 0.75], ["O", "4f", "1/3", "2/3", 0.1544], ["O", "4f", "1/3", "2/3", 0.5449]], "relaxed_in": "r²SCAN", "starting_structure": "a calculated one from the Materials Project"}, "ground_state": {"method": "r²SCAN", "program": "dft", "energy_above_hull_meV_per_atom": 97, "magnetic_order": "none"}, "notes_on_the_results": {"notes": ["Without the coupling, neither edge is a threefold level that lies clear of the other bands, so no split-off energy is given.", "The remaining notes are on the crystal's structure and ground state.", "The crystal's relaxation began in space group P6_3mc with 18 atoms in the primitive cell, and ended within 0.03 Å of the higher symmetry of space group P6_3/mmc."]}, "run_times": {"this_property": ["r²SCAN+SOC single point with band energies (18 atoms, 49 k-points, with a search for the band edges over many further k-points): 15 s on 16 vCPUs (AMD EPYC)."]}}